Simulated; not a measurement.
{"material": "amorphous Si₄O₅N₂", "defect": "Ta in place of Si", "method": "These results are calculated by density functional theory, in the hybrid HSE06 unless a key names another functional. The film is modelled by 6 periodic cells, with no surface, which were chosen from 32 for a low energy, a wide gap and few dangling bonds. First learned NEP potentials quenched them from the melt at about 4 K/ps and a chosen density, with springs against gas molecules, and the learned PET-MAD-S 1.6 annealed those. r²SCAN then aged each by keeping whichever of over 100 local disturbances lowered it, and r²SCAN+rVV10 relaxed it to zero stress. Plain r²SCAN then relaxed its atoms once more. Each site is a random Si atom of a cell. The film only relaxes about the defect, and isn't melted or annealed with it, so an impurity that was there during growth may be bonded otherwise. Our plane-wave PAW DFT code relaxed each charge at fixed volume and spin, first in r²SCAN (500 eV) from distorted starts and from the neighbouring charges' structures, and then in HSE06 (450 eV) from the best of those, at the k-point (¼, ¼, ¼), with Γ too for the band edges. Spin–orbit coupling and zero-point motion are left out. Charged cells have Kumagai and Oba's correction, and vertical levels that of Gake et al., both in our own code, with the film's dielectric constants from perturbation theory in r²SCAN, at Γ in one to three of its cells.", "known_error": "In our tests, mostly on vacancies, H and main-group guests in oxides and nitrides, a site's thermodynamic level in HSE06 moved by 0.05 eV in VASP at the same structures (root mean square), by 0.2 in a cell four times as large, and by 0.2 with 60% more starts, which moved a mean of six sites by 0.1. Most hardly moved, and a few by 1 eV or more. Those starts moved HSE06's vertical levels by 0.4 eV, and formation energies in both HSE06 and r²SCAN by 0.2, apart from two sites in Si₃N₄. Where we compared them, HSE06's gaps of such cells lay from about 1.5 eV under measured ones (SiO₂ and AlN) to about 1 over (Nb₂O₅), so whether a level near an edge is in a real film's gap isn't settled.", "check_against_measurements": "We found no measured level of an identified defect in an amorphous nitride. In HSE06, eleven vertical levels in amorphous oxides were 0.9 eV from measured absorption, photoemission and detrapping energies (root mean square), which misses our bar of 0.6, though an absorption also has the attraction that these leave out. The error in a change was 1.2 eV, against 2.1 for predicting none. HSE06's thermodynamic levels in two silicate glasses failed against redox potentials in melts: under 80% of pairs were in order, and changes were worse than predicting none. A melt compensates each charge and these cells don't, and the errors follow the defect's charge, by about 1 eV for each unit.", "warnings": ["Some of these results are doubtful; see the notes after them."], "definitions": "A level is the Fermi level at which two relaxed charges are equal in energy, whatever barrier lies between them. A vertical level keeps the atoms of its first charge, and has no attraction between electron and hole. Each method's edges are its own highest filled and lowest empty levels of the same cell with nothing added. They can be tail states, and they and the film's own traps can lie on the miscoordinated atoms that a fast quench leaves. U is the level at which a charge gains an electron less that at which it loses one. It is given only at sites where every carrier is on or beside the defect, and the spin on the Ta changes in both steps with no bond between anions made or broken, so its mean needn't be the difference of the mean levels. A carrier counts as spread if under about half of it lies in a sphere of 15 atoms' volume. So small a cell can't hold a shallow, hydrogen-like state. A state with no unpaired electron is spin-restricted. Each method has its own state of each charge, which is the lowest that it found, except that one with a spread carrier has to be 0.7 eV lower to count, and one with a carrier trapped elsewhere 0.5 eV. Charges that weren't tried can be lower, as the film itself can trap further carriers. A bond is any contact within 0.45 Å of the covalent radii's sum that no third atom bridges at over 80°. Formation energies have the Fermi level at the method's own valence edge, and exchange atoms with bcc Ta and Si. They leave out what the glass itself gained, where undoing the defect shows a gain. If the Ta held all the change, its formal valence would be the charge plus 4. An atom's spin or share is that in its Voronoi cell.", "charges_tried": ["+1", "0", "−1"], "site": "4 of 6", "place_angstrom": [0.57, 9.61, 8.66], "bonds_of_the_Si_that_was_there_in_r2scan": "O at 1.60, O at 1.63, O at 1.66, N at 1.69 Å", "the_host_cells_atoms_by_number_of_bonds_in_r2scan": {"N": {"3": 20}, "O": {"2": 50}, "Si": {"4": 40}}, "structure_before_relaxing_made_from_the_r2scan_host": {"lattice_angstrom": [[11.634, 0.081, 0.13], [0.072, 10.887, 0.218], [0.131, 0.229, 11.407]], "positions_angstrom": {"N1": [5.5, 7.4, 11.11], "N2": [5.78, 10.94, 4.86], "N3": [0.69, 7.97, 0.64], "N4": [2.12, 9.98, 9.23], "N5": [9.8, 7.62, 12.07], "N6": [10.91, 5.09, 2.33], "N7": [3.94, 0.5, 9.6], "N8": [4.57, 8.75, 9.26], "N9": [9.28, 4.69, 0.34], "N10": [4.95, 4.87, 10.03], "N11": [6.13, 4.45, 7.3], "N12": [11.59, 7.49, 3.46], "N13": [0.51, 0.34, 4.69], "N14": [11.84, 6.14, 11.01], "N15": [1.89, 5.86, 1.93], "N16": [-0.2, 3.01, 0.3], "N17": [7.74, 4.02, 9.64], "N18": [2.92, 6.78, 10.64], "N19": [6.68, 0.52, 10.71], "N20": [10.61, 3.16, 5.19], "O21": [3.92, 6.02, 3.93], "O22": [7.98, 4.08, 4.97], "O23": [8.92, 4.46, 7.3], "O24": [6.73, 4.95, 0.52], "O25": [9.63, 2.28, 8.35], "O26": [8.79, 9.92, 0.2], "O27": [10.57, 6.12, 5.68], "O28": [1.85, 9.17, 4.85], "O29": [2.54, 2.8, 7.56], "O30": [9.46, 2.97, 2.76], "O31": [3.2, 11.35, 3.69], "O32": [6.92, 0.56, 2.13], "O33": [2.06, 4.56, 9.42], "O34": [8.93, 7.74, 4.4], "O35": [6.54, 7.03, 8.44], "O36": [5.43, 2.13, 3.46], "O37": [8.08, 1.61, 4.38], "O38": [3.67, 5.8, 7.96], "O39": [4.35, 5.2, 1.32], "O40": [0.36, 2.37, 2.86], "O41": [11.3, 8.68, 9.73], "O42": [5.16, 6.63, 6.15], "O43": [5.59, 2.44, 9.02], "O44": [0.9, 9.08, 7.18], "O45": [1.57, 0.88, 11.17], "O46": [10.46, 4.46, 9.43], "O47": [3.73, 4.32, 5.83], "O48": [0.88, 5.04, 4.41], "O49": [5.04, 1.81, 0.3], "O50": [1.63, 2.74, 5.1], "O51": [3.3, 9.46, 11.58], "O52": [7.85, 8.63, 2.26], "O53": [4.09, 7.69, 2.33], "O54": [0.49, 4.34, 7.08], "O55": [3.92, 1.74, 5.64], "O56": [10.64, 1.11, 10.55], "O57": [4.25, 10.2, 7.05], "O58": [8.82, 10.91, 9.17], "O59": [4.41, 8.71, 4.84], "O60": [7.68, 6.39, 6.2], "O61": [1.29, 9.88, 2.48], "O62": [11.31, 11.01, 8.44], "O63": [7.36, 8.97, 9.81], "O64": [6.49, 8.84, 6.5], "O65": [10.79, 8.93, 5.56], "O66": [0.68, 2.49, 9.22], "O67": [7.64, 2.49, 0.63], "O68": [10.43, 9.51, 2.14], "O69": [8.31, 6.04, 2.57], "O70": [6.32, 7.25, 3.83], "Si71": [7.95, 4.17, 11.35], "Si72": [6.58, 1.28, 0.72], "Si73": [6.5, 7.27, 6.83], "Si74": [11.42, 4.7, 5.72], "Si75": [4.72, 7.48, 3.86], "Si76": [5.26, 1.36, 10.18], "Si77": [3.51, 6.12, 2.35], "Si78": [9.15, 8.89, 1.35], "Si79": [1.83, 10.48, 3.87], "Si80": [2.94, 2.93, 6.01], "Si81": [4.4, 1.12, 4.25], "Si82": [6.09, 8.05, 9.62], "Si83": [3.78, 10.1, 8.61], "Si84": [5.26, 9.67, 5.84], "Si85": [7.92, 10.36, 10.37], "Si86": [3.96, 8.17, 10.79], "Si87": [9.54, 5.86, 1.53], "Si88": [7.63, 4.78, 6.4], "Si89": [11.87, 8.76, 2.27], "Si90": [5.44, 5.73, 11.47], "Si91": [0.53, 9.64, 5.71], "Si92": [7.81, 7.39, 3.3], "Si93": [6.11, 3.98, 9.0], "Si94": [10.92, 4.71, 10.96], "Si95": [0.54, 5.82, 3.02], "Si96": [-0.7, 3.27, 1.98], "Si97": [10.08, 0.9, 9.03], "Si98": [10.47, 7.53, 4.8], "Si99": [3.39, 5.48, 9.53], "Si100": [2.67, 10.72, 10.69], "Si101": [0.36, 1.9, 10.71], "Si102": [11.21, 7.77, 11.09], "Si103": [0.3, 2.05, 4.48], "Si104": [6.72, 1.08, 3.67], "Si105": [1.36, 3.61, 8.29], "Si106": [9.04, 2.97, 4.35], "Si107": [9.17, 3.78, 8.72], "Si108": [1.47, 6.44, 0.34], "Si109": [4.63, 5.24, 6.79], "Ta110": [0.57, 9.61, 8.66]}}, "gap_in_hse06_ev": 5.61, "gap_in_r2scan_ev": 4.63, "levels": [{"charges": "+1/0", "above_valence_edge_in_hse06_ev": 3.1, "below_conduction_edge_in_hse06_ev": 2.51, "above_valence_edge_in_r2scan_ev": 2.43}, {"charges": "0/−1", "above_valence_edge_in_hse06_ev": 3.35, "below_conduction_edge_in_hse06_ev": 2.26, "above_valence_edge_in_r2scan_ev": 2.62}], "vertical_levels": [{"from_charge": "+1", "to_charge": "0", "above_valence_edge_in_hse06_ev": 4.58, "below_conduction_edge_in_hse06_ev": 1.03}, {"from_charge": "0", "to_charge": "+1", "above_valence_edge_in_hse06_ev": 1.49, "below_conduction_edge_in_hse06_ev": 4.12}, {"from_charge": "0", "to_charge": "−1", "above_valence_edge_in_hse06_ev": 5.71, "below_conduction_edge_in_hse06_ev": -0.1, "notes_on_hse06": ["Here it lies within the conduction band."]}, {"from_charge": "−1", "to_charge": "0", "above_valence_edge_in_hse06_ev": 1.25, "below_conduction_edge_in_hse06_ev": 4.36}], "u_by_charge_in_hse06_ev": {"0": 0.25}, "states_in_hse06": [{"charge": "+1", "unpaired_electrons": 0, "lowest_of_the_charges_tried_at_fermi_levels": "below 3.10 eV", "formation_energy_in_r2scan_ev": -0.38, "correction_included_in_hse06_ev": 0.53, "bonds_of_the_added_Ta": "O at 1.80, O at 1.86, N at 1.88, O at 1.89 Å", "unpaired_electrons_tried_in_either_method": [0], "starts": {"HSE06": 1, "r²SCAN": 8}, "largest_force_ev_per_angstrom": 0.024, "relaxed_positions_of_atoms_that_moved_over_0.15_angstrom": {"O25": [9.47, 2.34, 8.51], "O28": [1.88, 9.17, 4.65], "O41": [11.07, 8.47, 9.75], "O44": [1.05, 9.08, 6.99], "O56": [10.82, 0.93, 10.43], "O62": [11.22, 11.2, 8.18], "Si79": [1.87, 10.52, 3.72], "Si91": [0.58, 9.64, 5.51], "Si102": [11.12, 7.65, 11.18]}}, {"charge": "0", "unpaired_electrons": 1, "carriers": "on or beside the defect", "lowest_of_the_charges_tried_at_fermi_levels": "above 3.10 eV and below 3.35 eV", "formation_energy_in_r2scan_ev": 2.05, "bonds_of_the_added_Ta": "O at 1.90, O at 1.90, N at 1.94, O at 1.94 Å", "atoms_with_most_spin": [{"atom": "Ta110", "spin": 0.73}], "other_minima": [{"uncorrected_energy_over_this_in_hse06_ev": 0.14, "unpaired_electrons": 1}], "unpaired_electrons_tried_in_either_method": [1], "starts": {"HSE06": 2, "r²SCAN": 12}, "largest_force_ev_per_angstrom": 0.029, "relaxed_positions_of_atoms_that_moved_over_0.15_angstrom": {"N4": [2.22, 9.84, 9.25], "N13": [0.53, 0.4, 4.38], "N19": [6.58, 0.43, 10.81], "O25": [9.47, 2.37, 8.32], "O28": [1.89, 9.23, 4.53], "O31": [3.25, 11.41, 3.48], "O34": [9.0, 7.86, 4.47], "O40": [0.43, 2.49, 2.77], "O41": [10.96, 8.42, 9.73], "O44": [1.34, 9.84, 6.91], "O56": [10.61, 1.07, 10.38], "O58": [8.59, 11.01, 9.2], "O61": [1.3, 9.92, 2.22], "O62": [10.91, 11.03, 8.13], "O65": [11.04, 8.87, 5.68], "O69": [8.34, 6.05, 2.72], "Si79": [1.87, 10.56, 3.58], "Si91": [0.69, 9.78, 5.48], "Si97": [9.88, 0.95, 8.92], "Si102": [11.09, 7.65, 11.13], "Ta110": [0.43, 9.55, 8.56]}}, {"charge": "−1", "unpaired_electrons": 0, "carriers": "on or beside the defect", "lowest_of_the_charges_tried_at_fermi_levels": "above 3.35 eV", "formation_energy_in_r2scan_ev": 4.67, "correction_included_in_hse06_ev": 0.2, "bonds_of_the_added_Ta": "O at 1.75, N at 1.95, O at 2.02, O at 2.05, Si at 2.55 Å", "unpaired_electrons_tried_in_either_method": [0, 2], "starts": {"HSE06": 1, "r²SCAN": 21}, "largest_force_ev_per_angstrom": 0.032, "relaxed_positions_of_atoms_that_moved_over_0.15_angstrom": {"N4": [2.23, 9.97, 9.03], "O28": [1.9, 9.3, 4.97], "O41": [10.89, 8.57, 9.81], "O44": [1.08, 7.67, 7.61], "O45": [1.52, 0.84, 11.03], "O58": [8.65, 10.96, 9.21], "O62": [11.04, 10.93, 8.24], "O63": [7.4, 8.91, 9.95], "Si91": [0.58, 9.82, 5.86], "Si97": [9.98, 0.85, 8.93], "Ta110": [0.59, 9.18, 8.33]}}], "notes_on_the_results": {"warnings": ["HSE06 often shares a hole between two O in silica, as at five of our six sites of Al there, where spin resonance finds it on one."]}}